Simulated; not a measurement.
{"formula": "Zr3InN", "space_group": "Cmcm", "property": "phonon-limited electrical resistivity", "method": {"name": "Harmonic phonons and their coupling to the electrons by linear response in r²SCAN, without spin–orbit coupling, and then the Boltzmann equation, whose result our own script scales to the converged plasma energy", "program": "dft", "known_error": "In our tests it gave 0.35 to 1.6 times the measured resistivities of 37 compounds, and typically 0.85 times."}, "notes": ["The mesh of phonons stands for a supercell 12 Å wide. The electrons' smearing of 0.4 eV, with which the phonons were calculated, can hide a weak charge-density wave. For the sums over the Fermi surface, the phonons and their coupling were interpolated onto a much denser mesh.", "The resistivity that is given without an axis is the inverse of the conductivity's mean over directions, the mean free path is a mean too, and the plasma energy a root mean square.", "In our tests on 20 superconductors, λ in r²SCAN was typically 1.5 times the value inferred from experiment."], "caution": "Some of these results are doubtful; see the notes after them.", "values": {"resistivity_300K_microohm_cm": 33, "resistivity_by_axis_300K_microohm_cm": {"a": 17, "b": 92, "c": 49}, "resistivity_rise_300K_percent_per_K": 0.38, "resistivity_77K_microohm_cm": 4.7, "resistivity_of_8nm_wire_along_best_of_three_axes_300K_microohm_cm": 24, "current_weighted_mean_free_path_300K_nm": 5.5, "drude_lifetime_300K_fs": 12, "electronic_thermal_conductivity_by_wiedemann_franz_300K_W_per_m_K": 22, "plasma_energy_eV": 3.6, "plasma_energy_by_axis_eV": {"a": 5.0, "b": 2.1, "c": 2.9}, "root_mean_square_fermi_speed_1e6_m_per_s": 0.44, "states_of_both_spins_at_fermi_level_per_eV_per_atom": 0.46, "electron_phonon_coupling_lambda": 0.34, "transport_electron_phonon_coupling": 0.37, "phonon_energy_below_which_half_of_the_transport_coupling_lies_meV": 19, "phonon_energy_below_which_half_of_the_resistivity_at_77K_lies_meV": 16}, "structure": {"cell": {"a": 3.383, "b": 11.928, "c": 9.188}, "sites": [["Zr", "4c", 0, 0.0367, 0.25], ["Zr", "8f", 0, 0.379, 0.0372], ["In", "4c", 0, 0.7475, 0.25], ["N", "4a", 0, 0, 0]], "relaxed_in": "r²SCAN", "starting_structure": "a calculated one, made by putting other elements into a structure from the Materials Project or the Crystallography Open Database and relaxing it with the learned potential PET-OMat"}, "ground_state": {"method": "r²SCAN", "program": "dft", "energy_above_hull_meV_per_atom": 0, "magnetic_order": "none"}, "notes_on_the_results": {"notes": ["In μΩ cm, the resistivity is 1207 times the transport coupling, λ_tr, over the square of the plasma energy in eV, times 0.93 for how fully 300 K excites the phonons, and times 1.01 for the rest: the current favours the states that scatter least, and the bands change within kT of the Fermi level. The rise with temperature and the value at 77 K are by Ziman's formula, which at 77 K lay 10 to 80% above the full Boltzmann equation in our tests.", "The wire is a square one along a, the best of three directions at right angles, whose walls scatter every electron diffusely. Wires in other directions may differ: in our two tests on cubic metals, they gave up to 7% more in NiAl, and about twice as much in ReO₃.", "The mean free path isn't scaled to the converged plasma energy, and its convergence with the mesh for the Fermi surface wasn't checked. With an eighth of the points on the mesh for the Fermi surface, the resistivity comes out 1% lower, and the wire's differs by 1%. The full mesh's density of states is within 3% of the converged one. The phonons' own mesh wasn't refined. At q = (0, 0, 0.5), q = (0, 1, 0), q = (0.5, 0.5, 0) and q = (0.5, 0.5, 0.5) in the reciprocal axes of the cell that is given, where a distortion would double the primitive cell, the phonons are merely interpolated, so an instability there could be missed.", "The remaining notes are on the crystal's structure and ground state.", "Learned potentials relaxed some other structures of this formula and put them higher, and DFT didn't calculate them, so one may still be lower."]}, "run_times": {"this_property": ["r²SCAN single point, 2 runs (10 atoms): 10 s (81 k-points) and 23 s (576 k-points) on 4 vCPUs (Intel Xeon).", "r²SCAN relaxation (10 atoms, 192 k-points, 5 steps): 13 s on 4 vCPUs (Intel Xeon 6975P-C).", "r²SCAN DFPT electron–phonon coupling with its ground state, Boltzmann resistivity and Eliashberg equations (10 atoms, 270 k-points, 10-point q-mesh, 5,120-point fine k- and q-mesh): 69 min on 60 vCPUs (Intel Xeon).", "Together these used 69 vCPU-hours."]}}